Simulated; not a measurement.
{"formula": "Y2PdGe", "space_group": "Amm2", "property": "Bader charges", "method": {"name": "r²SCAN, with Bader's analysis of the density", "program": "our DFT code", "known_error": "In our tests on over 100 crystals, our DFT code's and VASP's mean charges of an element differed by 0.01 e in the median, and by about 0.3 e at most, in perchlorates, where our DFT code's match a calculation with all the electrons."}, "notes": ["A Bader charge is not an oxidation state: in a salt it's usually smaller, and in an alloy it also counts how the atoms share the space.", "Our own script averages the atoms' charges, and gives any maximum of the density on a bond between two like atoms of a non-metal or metalloid to those atoms.", "Electrons between the atoms, as in an electride, count as an atom's unless the density has a maximum there."], "structure": {"cell": {"a": 4.296, "b": 3.916, "c": 10.869}, "sites": [["Y", "2a", 0, 0, 0], ["Y", "2b", 0.5, 0, 0.2764], ["Pd", "2a", 0, 0, 0.7181], ["Ge", "2b", 0.5, 0, 0.556]], "relaxed_in": "r²SCAN", "starting_structure": "a calculated one from the Open Quantum Materials Database"}, "values": {"mean_charges_e": {"Y": 1.66, "Pd": -1.66, "Ge": -1.66}, "mean_basin_volumes_Å3": {"Y": 16.5, "Pd": 29.3, "Ge": 29.1}}, "ground_state": {"method": "r²SCAN", "program": "our DFT code", "energy_above_hull_meV_per_atom": 17, "magnetic_order": "none"}, "notes_on_the_results": {"notes": ["The remaining notes are on the crystal's structure and ground state.", "Another structure of this formula, one from Alexandria in space group P2_1/m, lies 9 meV per atom below the crystal."]}, "run_times": {"this_property": ["Our DFT code, r²SCAN single point with Bader charges (4 atoms, 2,352 k-points): 48 s on 4 vCPUs (AMD EPYC)."]}}